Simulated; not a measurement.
{"formula": "Rb3HoY2Te6", "space_group": "C2/m", "property": "effective masses", "method": {"name": "r²SCAN+rVV10 without spin–orbit coupling or phonons, as the bare bands' conductivity masses, averaged over each edge's carriers at 300 K", "program": "Our DFT code and BoltzTraP2 26.3.1", "known_error": "We have no test with 4f electrons in the core, and in our tests against HSE06 with spin–orbit coupling, r²SCAN's mean masses were 8% off for the electrons of 12 semiconductors and 13% off for the holes of nine, which were mostly too light."}, "notes": ["A carrier's mass is the harmonic mean over directions.", "The distance to the next band is the least at one k-point, among the states within 0.1 eV of the edge.", "Spin–orbit coupling on its heavy atoms can change the masses markedly.", "Real 4f levels, which are left out, can lie within the gap, and then take the place of a band edge.", "Spin–orbit coupling splits a degenerate valence top, and can make the holes' density-of-states mass lighter.", "Coordinates of k are in the reciprocal axes of the conventional cell.", "The remaining notes are on the crystal's structure and ground state.", "Ho is calculated as trivalent, with its 4f electrons held in the core, so their moment and levels are left out. Its PAW file is pslibrary's, regenerated with an added f projector that was set by agreement with VASP.", "The gap in r²SCAN+rVV10 is typically 20 to 30% too narrow, by our tests.", "With spin–orbit coupling a gap in r²SCAN+rVV10 is usually too narrow, so it needn't be nearer the real one than the gap without.", "The ground state's values with spin–orbit coupling are our DFT code's without it, plus the changes that VASP finds in r²SCAN, since our DFT code can't add it with our PAW files that hold 4f electrons in the core."], "caution": "Some of these results are doubtful; see the notes after them.", "values": {"electron_mass_mₑ": 0.5, "electron_masses_by_direction_mₑ": {"along a": 0.43, "along b": 0.43, "normal to the ab plane": 0.72}, "electron_density_of_states_mass_mₑ": 1.4, "effective_density_of_conduction_states_at_300_K_per_cm3": 4e+19, "conduction_bottom_at": "zone-boundary point k = (0, 1, 0)", "distance_to_the_next_conduction_band_eV": 0.22, "hole_mass_mₑ": 0.53, "hole_masses_by_direction_mₑ": {"along b": 0.38, "along a": 0.38, "normal to the ab plane": 2.6}, "hole_density_of_states_mass_mₑ": 1.1, "effective_density_of_valence_states_at_300_K_per_cm3": 2.8e+19, "valence_top_at": "Γ", "distance_to_the_next_valence_band_eV": 0.0}, "structure": {"cell": {"a": 7.758, "b": 13.437, "c": 8.82, "beta": 107.05}, "sites": [["Rb", "2a", 0, 0, 0], ["Rb", "4g", 0, 0.3328, 0], ["Ho", "2d", 0, 0.5, 0.5], ["Y", "4h", 0, 0.1666, 0.5], ["Te", "4i", 0.2356, 0, 0.7018], ["Te", "8j", 0.233, 0.3342, 0.7015]], "relaxed_in": "r²SCAN+rVV10", "starting_structure": "a calculated one from the Alexandria database"}, "ground_state": {"method": "r²SCAN+rVV10", "program": "our DFT code", "energy_above_hull_meV_per_atom": 0, "magnetic_order_without_4f_moments": "none"}, "notes_on_the_results": {"notes": ["Two bands meet at the valence top, to within 5 meV.", "HSE06 puts the conduction bottom at zone-boundary point k = (0.5, 0.5, −0.5), so the electrons' masses may differ from these.", "The remaining notes are on the crystal's structure and ground state.", "The ground state's band edges weren't searched for again with spin–orbit coupling, so its gap with that may be too wide."]}, "run_times": {"this_property": ["Our DFT code, r²SCAN+rVV10 single point with band energies, 6 runs (12 atoms, 3×3×3 k-mesh): from 11 s (bands at 39 k-points) to 43 s (bands at 275 k-points) on 16 vCPUs (Intel Xeon), summing to 2.9 min.", "BoltzTraP2, band interpolation and Boltzmann transport (12 atoms, 6 bands, 794 irreducible k-points): 18 s on 4 vCPUs (AMD EPYC).", "Together these used 48 vCPU-minutes."]}}